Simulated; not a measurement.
{"formula": "ZrCo4B4", "space_group": "P4_2/n", "property": "orbital make-up of the electronic states", "method": {"name": "r²SCAN, with Löwdin's projections of the states", "program": "our DFT code", "known_error": "In our tests on 61 crystals, our DFT code and VASP agreed within 0.05 eV on a centre and 1 point on a share nine times in ten, but another choice of orbitals often changes a share by 10 to 60% of itself, and typically moves a centre by 0.1 eV, or by 0.3 for an early metal's d and 0.7 for a metal's p."}, "notes": ["Our DFT code projects the states on free atoms' orbitals, made orthogonal by Löwdin's method, and our own script averages over energy, so counts and shares are approximate.", "A shell's centre is the mean energy of the middle 80% of its filled states, over all its element's atoms, and its marks are the means around their 10% and 90% points. Its count includes its share of the bonds, so a formally empty shell has one too.", "Energies are from the Fermi level, and states are counted down to −12 eV, or −17 for Zr 4d and B 2p. A shell may have gaps between its marks, so its centre is a mean and needn't be a level. Weight in a distant band can pull a mark far out, and the centre too.", "Densities of states are of both spins, and are converged to about 5%, except beside narrow peaks and in dips. Those at the Fermi level are averaged over about 0.1 eV, so beside a steep edge they take in its tail.", "The rest of the states lies in shells that aren't named, such as most elements' outer s, or in no orbital, as between the atoms. Most metals' empty p shells aren't projected on, so their neighbours' counts and shares take in part of that weight.", "The remaining notes are on the crystal's structure and ground state.", "r²SCAN puts the magnetic metals Cr, Fe and Co too low in energy beside many of their compounds, so one that has been made can seem unstable, most of all where that element is among its competing phases.", "r²SCAN can give a metal moments that are too large, or that the real one lacks, and can choose the wrong order."], "values": {"filled_shells": {"Zr 4d": {"electrons_per_atom": 2.9, "centre_eV": -3.34, "lower_mark_eV": -8.3, "upper_mark_eV": -0.7}, "Co 3d": {"electrons_per_atom": 7.8, "centre_eV": -2.62, "lower_mark_eV": -5.3, "upper_mark_eV": -0.9}, "B 2p": {"electrons_per_atom": 2.7, "centre_eV": -4.86, "lower_mark_eV": -8.5, "upper_mark_eV": -1.8}}, "states_at_the_fermi_level_per_eV_per_atom": 0.22, "mean_states_per_eV_per_atom_in_ranges_from_the_fermi_level": {"−1.5 to 0 eV": 0.73, "−0.3 to 0 eV": 0.32, "0 to 0.3 eV": 0.27, "0 to 1.5 eV": 0.47}, "shares_at_the_fermi_level_percent": {"Co 3d": 61, "B 2p": 19, "Zr 4d": 14, "the rest": 6}, "states_at_the_fermi_level_per_eV_per_atom_of_its_element": {"Zr 4d": 0.27, "Co 3d": 0.3, "B 2p": 0.093}}, "structure": {"origin_choice": 2, "cell": {"a": 4.94, "c": 6.796}, "sites": [["Zr", "2a", 0.25, 0.25, 0.25], ["Co", "8g", 0.0015, 0.2289, 0.6156], ["B", "8g", 0.073, 0.7677, 0.0866]], "relaxed_in": "r²SCAN", "starting_structure": "a calculated one from the Alexandria database"}, "ground_state": {"method": "r²SCAN", "program": "our DFT code", "energy_above_hull_meV_per_atom": 31, "magnetic_order": "antiferromagnetic"}, "notes_on_the_results": {"notes": ["Within 1.5 eV of the Fermi level the density of states, per eV and atom and averaged over about 0.1 eV, is highest (1.38) at −1.45 eV. Within 1.5 eV of the Fermi level it is lowest (0.21) at +0.05 eV.", "The remaining notes are on the crystal's structure and ground state.", "The crystal's relaxation began in space group P4_2/nmc with 18 atoms in the primitive cell, and didn't keep that symmetry.", "Against the structure on which the magnetic orders were first compared, the lowest one's relaxation shifts atoms by up to 0.11 Å."]}, "run_times": {"this_property": ["Our DFT code, r²SCAN single point with density of states (36 atoms, 6×6×6 k-mesh, 11×11×11 k-mesh for the density of states, spin-polarised): 2.5 min on 16 vCPUs (AMD EPYC)."]}}